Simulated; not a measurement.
{"formula": "Rb2Co3S4", "space_group": "Ibam", "property": "surface energy and band edges", "of": {"face": "(1 1 2)", "termination": "half a plane of Co, with RbS at 0.41 Å beneath it as cut"}, "method": {"name": "r²SCAN on a slab, with HSE06 for the band edges that are marked so", "program": "dft", "known_error": "Magnets with a gap are untested, and on ten faces of other crystals ionisation energies were on average 0.8 eV too low in r²SCAN and 0.4 eV off in HSE06, and up to 1.7 and 1.1 too low."}, "notes": ["The slab was started in the crystal's magnetic order, and no other was tried at the face.", "The band edges are the crystal's own, and leave out the face's states in the gap.", "The moments are sizes, for each element's outermost atoms, however deep those lie. Each is within a sphere whose radius is about 0.4 of its atom's shortest bond, so a change in that bond at the face changes the value by that alone.", "The cut leaves half of one plane on each side, and a face that ends in a whole plane can have very different values.", "The slab's atoms weren't shaken in DFT, so any distortion that orders the orbitals at the face may have been missed. In our tests with a U on six faces whose ions have a choice of orbitals, shaking lowered two surface energies, by 12 and 23%.", "The slab is bare and stoichiometric. A learned potential (PET-OMat) chose its cut and starting positions, from which r²SCAN relaxed it, with its middle held. A reconstruction may have been missed.", "The remaining notes are on the crystal's structure and ground state.", "r²SCAN's large moments can open a gap in a chalcogenide or pnictide of Fe, Co or Ni that is really a metal, as FeSe is, though a real gap may also be over twice as wide.", "r²SCAN can choose the wrong magnetic order, or give one to a crystal that really has none."], "caution": "The crystal's structure or ground state is in some doubt; see the notes after the results.", "structure": {"cell": {"a": 5.568, "b": 11.051, "c": 13.331}, "sites": [["Rb", "8j", 0.2339, 0.3786, 0], ["Co", "4a", 0, 0, 0.25], ["Co", "8g", 0, 0.2656, 0.25], ["S", "16k", 0.2242, 0.1314, 0.1557]], "relaxed_in": "r²SCAN", "starting_structure": "a calculated one from the Materials Project", "slab": {"atoms": 108, "thickness_A": 24.0, "surface_cell": {"a": 9.11, "b": 12.0, "gamma": 70.0}}}, "values": {"surface_energy_J_per_m2": 0.47, "ionisation_energy_eV": 4.12, "electron_affinity_eV": 3.16, "ionisation_energy_hse06_eV": 4.96, "electron_affinity_hse06_eV": 2.31, "gap_at_face_eV": 0.8, "empty_surface_states_below_conduction_bottom_eV": 0.16, "tensile_surface_stress_averaged_over_directions_N_per_m": 0.2, "outer_atoms_move_out_from_slab_middle_A": {"Co": -0.42}, "moment_within_spheres_of_topmost_atoms_μB": {"Co": 2.09}, "their_moment_within_spheres_in_the_crystal_μB": {"Co": 2.17}}, "ground_state": {"method": "r²SCAN", "program": "dft", "energy_above_hull_meV_per_atom": 0, "magnetic_order": "antiferromagnetic"}, "notes_on_the_results": {"notes": ["The cut breaks 11.7 Rb–S (3.44 to 3.52 Å) and 5.8 Co–S (2.29 to 2.34 Å) bonds per nm², besides 1.0 Co–Co (2.83 Å) contacts, for the two new faces together.", "Another cut of this face gives 0.45 J/m².", "The remaining notes are on the crystal's structure and ground state.", "A non-collinear magnetic order, of which none was calculated, is likely to be lower.", "In its magnetic order, a distortion strains the crystal by up to 0.4% and shifts atoms by up to 0.03 Å, which is averaged out in the structure that is given."]}, "run_times": {"this_property": ["The learned potential PET-OMat, first guess at the structure, which DFT may not use (36 atoms): 11 s on 4 vCPUs (AMD EPYC).", "The learned potential PET-OMat, screening and relaxations of candidate slabs, 4 runs: from 63 s (at most 96 atoms, 1 face) to 4.4 min (at most 193 atoms, 7 faces) on 16 vCPUs, summing to 9.8 min.", "r²SCAN relaxation in a fixed cell, 10 runs (spin-polarised, cell with vacuum): from 1.8 min (72 atoms, 9 k-points, 5 steps) to 7.7 min (144 atoms, 6 k-points, 2 steps) on 16 vCPUs, summing to 47 min.", "r²SCAN single point, 18 runs (spin-polarised): from 27 s (36 atoms, 4×4×4 k-mesh) to 8.1 min (108 atoms, 16 k-points, cell with vacuum) on 16 vCPUs, summing to 65 min.", "r²SCAN single point with band energies, 7 runs (spin-polarised): from 17 s (36 atoms, 12 k-points, bands at 1 k-point) to 14 min (108 atoms, 16 k-points, bands at 14 k-points, cell with vacuum) on 16 vCPUs (AMD EPYC), summing to 51 min.", "HSE06 single point with band energies (36 atoms, 12 k-points, bands at 5 k-points, spin-polarised): 3.3 min on 32 vCPUs (Intel Xeon).", "HSE06 single point (108 atoms, 2 k-points, spin-polarised, cell with vacuum): 15 min on 32 vCPUs (Intel Xeon).", "HSE06 single point, 4 runs (72 atoms, 4 k-points, spin-polarised, cell with vacuum): 6.7 to 12 min each on 16 vCPUs (AMD EPYC), summing to 38 min.", "Together these used 66 vCPU-hours.", "These runs were for 5 cuts of its faces together."]}}